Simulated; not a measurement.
{"formula": "NaCr2ThO8", "space_group": "I-4m2", "property": "magnetic ground state among collinear orders", "method": {"name": "r²SCAN+U (U = 1 eV on Cr)", "program": "our DFT code", "known_error": "On oxides and halides with a U in our tests, it told rightly whether a magnet has a net moment or is an antiferromagnet in 158 of 184, missed measured ordered moments by 0.3 μB on average, and gave an order to 10 of 11 that really have none. Its competing phases and elements may have used any of our builds. Put on one zero, their energies agreed within 0.13 meV per atom in nine of ten, but about one magnetic run in fifty ended in another state."}, "notes": ["The moments are spins alone, and a site's is that within a sphere whose radius is about 0.4 of its atom's shortest bond.", "A label such as Cr1 counts that element's sites, in the structure's order.", "The values with spin–orbit coupling rest on a further run, with no atom moved and the spins started along c. All the others leave it out."], "caution": "Some of these results are doubtful; see the notes after them.", "values": {"magnetic_order": "antiferromagnetic", "kind_of_order_is_decided_in_this_method": true, "net_moment_μB_per_formula_unit": 0.0, "site_moments_μB": {"Cr1": [0.73, -0.73]}, "with_spin_orbit": {"sizes_of_spin_moments_μB": {"Cr": {"from": 0.0, "to": 0.73}}}, "without_it_on_the_same_k_points": {"sizes_of_spin_moments_μB": {"Cr": {"from": 0.0, "to": 0.73}}}, "list_of_orders": [{"order": "the ground state's order (spins opposed in all of the Cr1–Cr1 pairs at 6.01 Å, none at 6.43 Å and none at 7.19 Å)", "energy_meV_per_magnetic_atom": -5.1}, {"order": "spins opposed in half of the Cr1–Cr1 pairs at 6.01 Å, none at 6.43 Å and all at 7.19 Å", "energy_meV_per_magnetic_atom": -2.5}, {"order": "spins opposed in half of the Cr1–Cr1 pairs at 6.01 Å, all at 6.43 Å and half at 7.19 Å", "energy_meV_per_magnetic_atom": -2.4}, {"order": "spins opposed in half of the Cr1–Cr1 pairs at 6.01 Å, all at 6.43 Å and all at 7.19 Å", "energy_meV_per_magnetic_atom": -2.3}, {"order": "parallel spins", "energy_meV_per_magnetic_atom": 0}]}, "structure": {"cell": {"a": 7.187, "c": 6.429}, "sites": [["Na", "2a", 0, 0, 0], ["Cr", "2b", 0, 0, 0.5], ["Cr", "2c", 0, 0.5, 0.25], ["Th", "2d", 0, 0.5, 0.75], ["O", "8i", 0.1873, 0, 0.3403], ["O", "8i", 0.3229, 0, 0.9113]], "relaxed_in": "r²SCAN+U (U = 1 eV on Cr)", "starting_structure": "a calculated one from the Alexandria database"}, "ground_state": {"method": "r²SCAN+U", "program": "our DFT code", "energy_above_hull_meV_per_atom": 19}, "repeats": [{"of": "relaxation and ground state", "report": ["VASP relaxed NaCr₂ThO₈ again in r²SCAN+U, from our DFT code's structure and magnetic order, with VASP's own PAW files. Our DFT code's values are in brackets.", "It has space group I-4m2, with a = 7.189 Å (7.187 Å), c = 6.429 Å (6.429 Å), and no atom shifted by more than 0.003 Å within the cell.", "Formation energy: −2.443 eV per atom (−2.439).", "Volume: 13.84 Å³ per atom (13.84).", "Gap: 0.68 eV (0.58).", "Largest site moment: 0.74 μB (0.73).", "VASP's U acts within its atomic spheres, on other orbitals than our DFT code's, so the codes differ more than they would without a U. VASP's fitted energies for Cr and O were matched to our DFT code's results, so the formation energies agree partly by construction.", "The repeat ended in the magnetic order that it was started in.", "VASP can't search for the lowest filling of the d orbitals, so it was started from the one that our DFT code found, and kept that. Started from free atoms instead, it finds the same filling."], "run_times": {"this_calculation": ["The learned potential PET-OMat, finite-difference Hessian to precondition DFT's relaxation (24 atoms): 9 s on 4 vCPUs (AMD EPYC).", "VASP, r²SCAN+U relaxation (24 atoms, 108 k-points, spin-polarised, 2 steps): 37 min on 16 vCPUs (AMD EPYC).", "VASP, r²SCAN+U single point (24 atoms, 108 k-points, spin-polarised): 16 min on 16 vCPUs (AMD EPYC).", "VASP, r²SCAN+U single point with band energies (24 atoms, 108 k-points, bands at 81 k-points, spin-polarised): 46 min on 16 vCPUs (Intel Xeon).", "Together these used 26 vCPU-hours."]}}], "notes_on_the_results": {"notes": ["By their coarse meshes of k-points, the list's energies can be several meV off.", "Spins are opposed in all of the Cr1–Cr1 pairs at 6.01 Å and in none at 6.43 Å. The spins form alternating (100) layers, 3.6 Å apart. With its spins parallel, the net moment is 1.00 μB per formula unit, which counts the spin outside the spheres too.", "This is the lowest state found from 11 collinear starts. The list's distances and energies, per magnetic atom, are from rougher runs with fewer k-points, on the structure relaxed from parallel spins. With the full k-points, and relaxed only where that promised a gain, this state lies 5.0 meV per magnetic atom below parallel spins. Relaxing this order promised next to no gain, so its structure is the one to which the parallel start relaxed. The list leaves out the state without moments, which lies at +416. The atoms that count as magnetic here are half of the Cr.", "The electrons with a U may settle in several states, and this is the lowest that a search found in this cell. A run that starts from free atoms' orbitals, with high parallel spins, ends instead in a metal. That lies 3 meV per atom above the lowest state that a search of the orbitals finds, with both on a starting guess that a learned potential had relaxed and DFT hadn't.", "In our tests on oxides of tetravalent or pentavalent Cr, so narrow a gap in r²SCAN with a U was typically a quarter of HSE06's. So it may be several times too narrow, though the only one that we could set against measurement was too wide."]}}